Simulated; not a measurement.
{"formula": "MgScO(BO3)", "space_group": "Pmc2_1", "property": "orbital make-up of the electronic states", "method": {"name": "r²SCAN, with Löwdin's projections of the states", "program": "our DFT code", "known_error": "In our tests on 61 crystals, our DFT code and VASP agreed within 0.05 eV on a centre and 1 point on a share nine times in ten, but another choice of orbitals often changes a share by 10 to 60% of itself, and typically moves a centre by 0.1 eV, or by 0.3 for an early metal's d and 0.7 for a metal's p."}, "notes": ["Our DFT code projects the states on free atoms' orbitals, made orthogonal by Löwdin's method, and our own script averages over energy, so counts and shares are approximate.", "A shell's centre is the mean energy of the middle 80% of its filled states, over all its element's atoms, and its marks are the means around their 10% and 90% points. Its count includes its share of the bonds, so a formally empty shell has one too.", "What a shell has below the lowest energy that is counted, as in the 2s bands of N, O and F, is left out, so its count can be short.", "Energies are from the valence-band top, and states are counted down to −12 eV. A shell may have gaps between its marks, so its centre is a mean and needn't be a level. Weight in a distant band can pull a mark far out, and the centre too.", "The shares of the highest filled and the lowest empty state are means over any states that are degenerate with them. Those within 0.3 eV can differ, since a flatter band nearby can outweigh that state.", "The rest of the states lies in shells that aren't named, such as most elements' outer s, or in no orbital, as between the atoms. Most metals' empty p shells aren't projected on, so their neighbours' counts and shares take in part of that weight.", "The d shell of Sc is wide enough to take in part of the neighbours' states, so its weight in the filled states can be too high.", "The remaining notes are on the crystal's structure and ground state.", "The gap in r²SCAN is typically 20 to 30% too narrow, by our tests."], "caution": "The crystal's structure or ground state is in some doubt; see the notes after the results.", "values": {"filled_shells": {"Sc 3d": {"electrons_per_atom": 1.2, "centre_eV": -2.83, "lower_mark_eV": -5.7, "upper_mark_eV": -1.1}, "B 2p": {"electrons_per_atom": 1.0, "centre_eV": -4.77, "lower_mark_eV": -5.8, "upper_mark_eV": -3.1}, "O 2p": {"electrons_per_atom": 5.1, "centre_eV": -2.68, "lower_mark_eV": -5.7, "upper_mark_eV": -0.7}}, "shares_within_0.3_eV_of_the_valence_band_top_percent": {"O 2p": 96, "Sc 3d": 2, "the rest": 2}, "shares_within_0.3_eV_of_the_conduction_band_bottom_percent": {"Sc 3d": 89, "O 2p": 5, "the rest": 5}, "shares_of_the_highest_filled_state_percent": {"O 2p": 97, "Sc 3d": 1, "the rest": 2}, "shares_of_the_lowest_empty_state_percent": {"Sc 3d": 87, "O 2p": 5, "the rest": 8}}, "structure": {"cell": {"a": 3.217, "b": 9.445, "c": 9.432}, "sites": [["Mg", "2a", 0, 0.0596, 0], ["Mg", "2a", 0, 0.3163, 0.4782], ["Sc", "2b", 0.5, 0.1667, 0.7064], ["Sc", "2b", 0.5, 0.4451, 0.1983], ["B", "2a", 0, 0.3707, 0.9267], ["B", "2b", 0.5, 0.1249, 0.2724], ["O", "2a", 0, 0.1333, 0.5866], ["O", "2a", 0, 0.2412, 0.8639], ["O", "2a", 0, 0.381, 0.0728], ["O", "2a", 0, 0.497, 0.8495], ["O", "2b", 0.5, 0.0035, 0.3566], ["O", "2b", 0.5, 0.1082, 0.129], ["O", "2b", 0.5, 0.2583, 0.3348], ["O", "2b", 0.5, 0.3678, 0.611]], "relaxed_in": "r²SCAN", "starting_structure": "a calculated one from the Materials Project"}, "ground_state": {"method": "r²SCAN", "program": "our DFT code", "energy_above_hull_meV_per_atom": 18, "magnetic_order": "none"}, "notes_on_the_results": {"notes": ["The remaining notes are on the crystal's structure and ground state.", "The crystal lies 18 meV per atom above another structure of this formula, one from OQMD in space group Pnma."]}, "run_times": {"this_property": ["Our DFT code, r²SCAN single point with density of states (28 atoms, 72 k-points, 612-point k-mesh for the density of states): 72 s on 16 vCPUs (AMD EPYC)."]}}